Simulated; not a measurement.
{"formula": "Ag2Sn", "space_group": "I4/mmm", "property": "Bader charges", "method": {"name": "r²SCAN, with Bader's analysis of the density", "program": "our DFT code", "known_error": "In our tests on over 100 crystals, our DFT code's and VASP's mean charges of an element differed by 0.01 e in the median, and by about 0.3 e at most, in perchlorates, where our DFT code's match a calculation with all the electrons."}, "notes": ["A Bader charge is not an oxidation state: in a salt it's usually smaller, and in an alloy it also counts how the atoms share the space.", "Our own script averages the atoms' charges, and gives any maximum of the density on a bond between two like atoms of a non-metal or metalloid to those atoms.", "Electrons between the atoms, as in an electride, count as an atom's unless the density has a maximum there.", "The values leave out spin–orbit coupling.", "The remaining notes are on the crystal's structure and ground state.", "r²SCAN puts grey tin, the reference for Sn, about 0.1 eV per atom too far below white tin, the metal (against the real difference in Mehl et al., arXiv:2010.07168). So a metal's formation energy can be about 0.1 eV too high for each Sn atom, as our fit to measured intermetallics also finds, with a wide scatter. That changes its energy above the hull only where elemental Sn is a competing phase."], "structure": {"cell": {"a": 3.693, "c": 8.771}, "sites": [["Ag", "4e", 0, 0, 0.3297], ["Sn", "2a", 0, 0, 0]], "relaxed_in": "r²SCAN", "starting_structure": "a calculated one from the Alexandria database"}, "values": {"mean_charges_e": {"Ag": -0.13, "Sn": 0.26}, "mean_basin_volumes_Å3": {"Ag": 19.1, "Sn": 21.6}}, "ground_state": {"method": "r²SCAN", "program": "our DFT code", "energy_above_hull_meV_per_atom": 83, "magnetic_order": "none"}, "run_times": {"this_property": ["Our DFT code, r²SCAN single point with Bader charges (3 atoms, 3,888 k-points): 11 s on 4 vCPUs (AMD EPYC)."]}}